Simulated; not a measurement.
{"formula": "LaCuSe2", "space_group": "P2_1/c", "property": "Seebeck coefficient against doping and temperature", "of": {"carriers": "electrons"}, "method": {"name": "Boltzmann equation at a constant relaxation time, on r²SCAN's bands with spin–orbit coupling", "program": "The DFT code and BoltzTraP2 26.3.1", "known_error": "In our only tests with gaps over 1 eV in r²SCAN, on three oxides and TiCoSb, whose gaps reach 2.2 eV, it fell short of all 14 measured coefficients, typically by a third."}, "notes": ["BoltzTraP2 interpolated the bands from 182 k-points that symmetry leaves distinct, and misses further points near the edges by about 1 meV.", "Each mass is that of one parabolic band with as many electrons and the same conductivity or Seebeck coefficient.", "The values without an axis are for grains of all orientations side by side. In so low a symmetry the axes are the conductivity's principal ones, which are found anew at each doping and temperature.", "While one sign of carrier conducts, the coefficient depends on how the relaxation time changes with energy, and not on its length. The second set of values has scattering in proportion to the density of states, which in doped crystals missed measurements by more, nearly always falling short, and sometimes had the wrong sign.", "Doping only moves the Fermi level in the static crystal's bands, which is crude at 10²¹ per cm³. Phonon drag and polarons are left out, and whether the crystal can be so doped or so heated isn't calculated.", "The remaining notes are on the crystal's structure and ground state.", "r²SCAN puts Cu's and Ag's filled d levels too high, so such a compound's gap is typically 0.6 to 1.1 eV too narrow, and can close."], "caution": "Some of these results are doubtful; see the notes after them.", "values": {"net_doping_per_cm3": [1e+18, 1e+19, 1e+20, 1e+21], "seebeck_coefficient_microvolt_per_K": {"300 K": [-408, -218, -82, -49], "600 K": [-526, -332, -168, -85], "900 K": [-611, -419, -240, -112]}, "seebeck_coefficient_with_scattering_by_density_of_states_microvolt_per_K": {"300 K": [-343, -158, -21, -9], "600 K": [-439, -244, -71, -5], "900 K": [-503, -310, -126, -14]}, "seebeck_coefficient_by_axis_microvolt_per_K": {"best conducting": {"300 K": [-401, -211, -91, -49], "600 K": [-539, -345, -182, -86], "900 K": [-626, -432, -251, -112]}, "second": {"300 K": [-413, -224, -69, -62], "600 K": [-503, -308, -138, -100], "900 K": [-572, -382, -200, -128]}, "third": {"300 K": [-415, -226, -95, -35], "600 K": [-559, -366, -208, -64], "900 K": [-658, -468, -288, -94]}}, "conductivity_over_relaxation_time_1e18_per_ohm_m_s": {"300 K": [0.057, 0.55, 4.3, 23], "600 K": [0.044, 0.43, 3.6, 22], "900 K": [0.033, 0.32, 2.9, 20]}, "conductivity_over_relaxation_time_by_axis_1e18_per_ohm_m_s": {"best conducting": {"300 K": [0.082, 0.78, 5.8, 38], "600 K": [0.058, 0.58, 5.1, 35], "900 K": [0.047, 0.46, 4.3, 31]}, "second": {"300 K": [0.071, 0.7, 5.4, 16], "600 K": [0.056, 0.54, 4.2, 16], "900 K": [0.037, 0.36, 3.0, 15]}, "third": {"300 K": [0.019, 0.18, 1.5, 16], "600 K": [0.016, 0.16, 1.5, 14], "900 K": [0.015, 0.15, 1.5, 13]}}, "undoped_seebeck_coefficient_microvolt_per_K": {"600 K": -3, "900 K": -33}, "undoped_seebeck_coefficient_with_scattering_by_density_of_states_microvolt_per_K": {"600 K": -61, "900 K": -56}, "undoped_seebeck_coefficient_by_axis_microvolt_per_K": {"best conducting": {"600 K": 225, "900 K": 159}, "second": {"600 K": -585, "900 K": -368}, "third": {"600 K": 302, "900 K": 106}}, "undoped_conductivity_over_relaxation_time_1e18_per_ohm_m_s": {"600 K": 4.1e-05, "900 K": 0.0033}, "undoped_conductivity_over_relaxation_time_by_axis_1e18_per_ohm_m_s": {"best conducting": {"600 K": 6.5e-05, "900 K": 0.0047}, "second": {"600 K": 3.6e-05, "900 K": 0.0034}, "third": {"600 K": 2e-05, "900 K": 0.0018}}, "undoped_carriers_of_each_sign_per_cm3": {"600 K": 470000000000000.0, "900 K": 5.3e+16}, "fermi_level_above_the_conduction_band_bottom_eV": {"300 K": [-0.06, 0.01, 0.12, 0.33], "600 K": [-0.18, -0.06, 0.08, 0.31], "900 K": [-0.35, -0.17, 0.03, 0.28]}, "conductivity_mass_in_electron_masses": {"300 K": [0.49, 0.51, 0.66, 1.2], "600 K": [0.65, 0.66, 0.78, 1.3], "900 K": [0.86, 0.87, 0.96, 1.4]}, "seebeck_mass_in_electron_masses": {"300 K": [0.51, 0.52, 0.62, 1.6], "600 K": [0.64, 0.66, 0.78, 1.5], "900 K": [0.86, 0.87, 0.96, 1.4]}, "highest_power_factor_over_relaxation_time_1e10_W_per_m_K2_s": {"300 K": 5.5, "600 K": 16, "900 K": 25}, "doping_at_that_power_factor_per_cm3": {"300 K": 9e+20, "600 K": 9e+20, "900 K": 7e+20}, "seebeck_coefficient_at_that_power_factor_microvolt_per_K": {"300 K": -50, "600 K": -90, "900 K": -128}, "with_a_coefficient_of_at_least_100_microvolt_per_K": {"highest_power_factor_over_relaxation_time_1e10_W_per_m_K2_s": {"300 K": 3.1, "600 K": 15}, "doping_at_that_power_factor_per_cm3": {"300 K": 3e+19, "600 K": 6e+20}, "seebeck_coefficient_at_that_power_factor_microvolt_per_K": {"300 K": -133, "600 K": -101}}, "gap_of_these_bands_eV": 1.17}, "structure": {"cell": {"a": 6.853, "b": 7.596, "c": 7.24, "beta": 97.26}, "sites": [["La", "4e", 0.191, 0.0503, 0.2999], ["Cu", "4e", 0.4314, 0.6571, 0.452], ["Se", "4e", 0.0901, 0.7249, 0.4985], ["Se", "4e", 0.4088, 0.1144, 0.7229]], "relaxed_in": "r²SCAN", "starting_structure": "a measured one from the Crystallography Open Database"}, "ground_state": {"method": "r²SCAN", "program": "dft", "energy_above_hull_meV_per_atom": 0, "magnetic_order": "none"}, "notes_on_the_results": {"notes": ["The bands have a gap of 1.17 eV, against a gap of 1.20 eV without spin–orbit coupling. r²SCAN puts empty f bands too low and filled ones too high, so these results would be unreliable if the narrow f bands of La lay near a band edge, which this calculation doesn't tell.", "Within 0.3 eV of their bottom, the conduction bands have minima at Γ (one valley).", "The undoped values hang on the gap, and the coefficient above all on the assumption that electrons and holes have the same relaxation time. At 600 and 900 K they hold only for a perfect crystal, since a real one's defects can outnumber so few carriers. At 600 K the coefficient can be tens of μV/K off, since the sums count no state over 18 kT from the Fermi level. At 300 K the gap is too wide for the sums to give them.", "The highest power factor is sought among the dopings of 10¹⁷ to 10²¹ per cm³ that give the coefficient the carriers' own sign, and leave the Fermi level within 0.5 eV of the gap. At 300 and 600 K its coefficient is under 100 μV/K in size, so the carriers' own conduction of heat would leave a poor thermoelectric."]}, "run_times": {"this_property": ["r²SCAN+SOC single point with band energies, 3 runs (16 atoms, 36 k-points): from 38 s (bands at 40 k-points) to 1.7 min (bands at 108 k-points) on 16 vCPUs (AMD EPYC), summing to 3.2 min.", "BoltzTraP2, band interpolation and Boltzmann transport (16 atoms, 16 bands, 182 irreducible k-points): 5 s on 4 vCPUs (AMD EPYC).", "BoltzTraP2, band interpolation and search for valleys (16 atoms, 16 bands, 182 irreducible k-points): 2 s on 4 vCPUs (AMD EPYC).", "Together these used 51 vCPU-minutes."]}}